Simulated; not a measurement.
{"title": "the first reaction of F₂ near the Ge–Ge back bond of (*Ge)(*Si)GeF₂, on Si₀.₅Ge₀.₅(100)-(2×1), with one F on each dimer atom (after 1 F₂), at site 5", "sort": "an etchant's first reaction at a bond", "process": "chemical etching, by neutral molecules or atoms in a vacuum, with no ions, light or solvent", "equation": "the surface + F₂(g) → F (on a further Ge41 and a further Ge56) + F (on the site's own Ge54), with the surface's Ge41–Ge56 and Ge54–F81 parted, and Ge56–F81 formed", "notation": "A star marks an atom that is bound to the rest of the solid, a dot a dangling bond, and (g) one molecule or atom in the gas.", "surface": "Si₀.₅Ge₀.₅(100)-(2×1), with one F on each dimer atom. It was made from the H-ended face, with F in place of each H. The surface had already been through (*Ge)(*Si)(*SiF)GeF + F₂(g) → (*Ge)(*Si)GeF₂ + *SiF₂. Each earlier step gave the lowest such product that a search found, whatever its barrier.", "molecules": ["F₂, fluorine"], "method": {"slab": "The slab was cut from the bulk crystal, with 7 atomic layers and an H-capped back. The lowest 2 layers and their H are held. For this record DFT relaxed all but the 32 held atoms of the slab's 82 (Ge₂₈Si₂₈H₁₆F₁₀), in a periodic cell of 11.07 by 11.07 Å at 90° (1.22 nm²) that is 25 Å high. The cell's sides and the held atoms' places were set beforehand, with our DFT code, another plane-wave PAW code.", "dft": "Plane-wave PAW DFT in VASP 6.6.1, with a cutoff of 500 eV, a 2×2 mesh of k-points shifted from Γ by 0.5 and 0.5 of a step, Gaussian smearing of 0.01 eV and a dipole correction. Each gas is one molecule in a box, at the same cutoff. The PAW datasets are VASP's F_GW_new, Ge_GW, Ge_d, H_GW and Si, whose projectors are applied in real space on slabs. Of an element's two, the one with the d shell as valence is for its atoms in the bonds that the search named, those that leave, those bound to N, O or F before the step, and a gas's. Structures were converged on r²SCAN+rVV10's own forces, to 0.03 eV/Å unless a doubt says otherwise, by our optimiser, in which a learned potential only chooses the next point. Each energy is then a single point from a fresh start, with its total moment held at a whole number. Where a closed shell on a slab had orbitals that polarise easily, or a narrow gap, a start with opposed moments was tried too, and a triplet if that won, if the gap was narrow or, in r²SCAN+rVV10, if one atom had filled and empty levels close together. A molecule with a small gap was tried at other total moments. Other methods began from r²SCAN+rVV10's moments, and on a slab kept an open shell's total. The lowest state is given, and that search can miss a lower one. The values in HSE06-D3(BJ), rev-vdW-DF2 and RPBE are such single points on r²SCAN+rVV10's structures, and not those methods' own minima or saddles. RPBE has no dispersion term, so can put a state that dispersion binds, as it does a large adsorbed molecule, far too high. Short launches in RPBE start each run, seed its spins, and print the charges of r²SCAN+rVV10's orbitals, which they then hold still. Their energies and forces, of which VASP can warn, aren't used. HSE06's exact exchange is on VASP's coarser grid (PRECFOCK = Fast), which by an estimate puts about 1% of such cases off by 0.02 to 0.05 eV, or over 10% of a small value.", "search": "Paths were searched with the potential PET-MAD (PET-MAD-S 1.6, learned from r²SCAN without spin), with D3(BJ) added. From 3 choices of reacting atoms it relaxed 112 poses with the bonds half made, tried to climb from 18 of them to saddles, and drove the bonds from 10 other starts, and found 10 paths, repeats included. The choices were of these sorts: end on; side on. 2 of the lowest paths were then tried in DFT. The record gives one that runs downhill from the gas if there is one, and otherwise the lowest, preferring those without side reactions. A lower path, or another reaction altogether, may exist. Any barrier between the gas and the path's start wasn't searched for in DFT. Beside those counts, a second search from 40 new starts, with another learned potential, offered DFT no further path. Paths that begin after some other reaction were refused. DFT also relaxed an adsorbed form that an earlier search had met on this surface, for this step or another. That gave the adsorbed complex.", "zero_point_terms": "They are harmonic, from the vibrations of 7 atoms at and around the reacting bonds, with all the others held. DFT's are from central differences of 0.03 Å, which soften the turning of an X–H, so that a free H₂'s or HF's reads up to about 200i cm⁻¹. "}, "known_errors": ["Where 17 saddles from the same search were set against experiments, mostly for small molecules on silicon and metals, r²SCAN+rVV10's energy from the gas was off by 0.38 eV on average (70% of their mean size), and too low in 16. Against seven measured activation energies of eliminations from silanes, halodisilanes and germanes in the gas, r²SCAN+rVV10 with zero-point terms was off by 0.18 eV on average (8%), and missed our mark on the changes between like reactions (0.28 eV off, or about 100% of their mean size). On those molecules ωB97M-V (7%) and CCSD(T) (5%) met our marks. The highest step of one atom's removal didn't predict the measured activation energies of eight whole etches of Si and SiO₂, and missed our mark. Three of those, all by halogens or their atoms, had a stage for which no path to a stable product was found, and the other five were off by 0.8 eV on average (about 80%). These checks, and any counts of repeated searches, are from calculations in our DFT code, another code. The quickest 26 of 28 steps that were searched afresh in both codes had the same sort of outcome, though in one a search found only a part of the path. Their r²SCAN+rVV10 barriers and other energies differed by a mean 0.018 eV (under 2%), and by at most 0.05 eV but for two reaction energies (0.13 and 0.28 eV), whose searches probably found different products. The other 2 weren't compared.", "In a random 44 steps with a whole barrier, a harder search from another seed moved that by a mean 0.04 eV (3%), and lowered no highest saddle by over 0.05 eV, but in two it found only a barrier 0.3 or 0.5 eV (5 or 48%) higher. Of eight with a partial or stray path, it lowered one by 1.05 eV (75% of those barriers' mean). Of 11 with no barrier, it gave a saddle in one. ", "Energies are electronic ones, extrapolated to no smearing, with no zero-point, thermal or entropy terms and no spin–orbit coupling. They hold for this slab and coverage, and the slab's size wasn't varied for this case.", "A surface that earlier steps prepared may not be in its lowest form. ", "Only this bond was searched, so the etchant may react more easily at another. "], "doubts": ["The alloy is one random arrangement, with each layer half Ge and every dimer Si–Ge, whereas Ge gathers at a real face.", "Some of these results are doubtful; see the notes after them."], "reacting_bonds": {"mechanism_searched": "A search for the cleavage of just this bond found no path from the whole etchant and surface. So this one asked only for one F–F bond's parting beside it, and the equation tells what followed.", "how_the_search_began": "end on", "bonds_to_break": ["F83–F84"], "pairs_that_the_search_drew_together": ["Ge54–F83"]}, "outcome": "No barrier was found along this path. DFT followed it downhill to the reacted state. It starts 0.11 eV below the reactants apart, with the gas's nearest atom 3.0 Å from one of the surface's. The gas can also stay whole, as the adsorbed complex, and the barrier from that is unknown.", "values": [{"quantity": "barrier from the path's start to its end", "definition": "No saddle was found, in r²SCAN+rVV10. The other methods didn't test that.", "eV": {"r²SCAN+rVV10": 0.0}}, {"quantity": "adsorption energy", "definition": "The energy of the adsorbed complex less that of the reactants apart. It's negative where the gas binds, before it reacts. Only places near the reacting sites were searched.", "eV": {"r²SCAN+rVV10": -0.25, "HSE06-D3(BJ)": -0.05, "rev-vdW-DF2": -0.17, "RPBE": 0.17}, "agreement": "The slab's 3 methods with dispersion agree on the sign, and span 0.20 eV, or 80% of r²SCAN+rVV10's value. RPBE, without dispersion, has the opposite sign to r²SCAN+rVV10.", "zero_point_term_to_add_eV": {"r²SCAN+rVV10": 0.03}}, {"quantity": "reaction energy", "definition": "The energy of the path's end less that of the reactants apart. It's negative where the step releases energy. The product is the minimum in which this path ends, and may not be the lowest.", "eV": {"r²SCAN+rVV10": -5.56, "HSE06-D3(BJ)": -5.18, "rev-vdW-DF2": -5.18, "RPBE": -4.46}, "agreement": "The slab's 3 methods with dispersion agree on the sign, and span 0.38 eV, or 7% of r²SCAN+rVV10's value. RPBE, without dispersion, has the same sign as r²SCAN+rVV10.", "zero_point_term_to_add_eV": {"r²SCAN+rVV10": 0.05}}], "notes": ["DFT's first path had no barrier, and ended on the surface, before anything left, at -5.56 eV from the reactants apart in r²SCAN+rVV10. It then tried the proposed paths whose products the potential put lower. That gave a path whose saddles and end reach -0.21 eV, and whose end, which may be no minimum or may have reacted further, lies at -4.93 eV. It was less sound or not clearly better, so this record gives the first. The first's end lies at -5.56 eV."], "states": {"about": "All of these are r²SCAN+rVV10's, unless a key names another method. An atom's number is its place in the cell, and a bonded neighbour is any atom within about 1.3 times the sum of the covalent radii, which at a saddle can be a mere contact. Energies count from the surface before the step, with any arriving gas far away. A slab's gap and edges are those of the whole thin slab at its k-points, surface states and underside included, so they aren't the material's own. Those points omit Γ, so they can overstate even the slab's gap, and serve only to compare states. Where a molecule has no bound empty level, its LUMO is a state of its box. The dipole is the whole cell's, and is positive where its positive end is on top. Bader's charges are left out where their basins were doubtful, and on a slab with covalent bonds between like atoms, where their signs can mislead. Hirshfeld's are on another scale, and are usually several times smaller. ", "in_order": [{"state": "the surface before the step", "is": "a minimum", "bonded_neighbours_Å": {"Ge54": "F81 1.72, F78 1.78, Si43 2.40, Ge46 2.43"}, "hirshfeld_charges_e": {"Ge54": 0.36}, "gap_eV": {"r²SCAN+rVV10": 1.49, "HSE06-D3(BJ)": 1.91}, "band_edges_from_the_vacuum_eV": {"r²SCAN+rVV10": {"highest_filled": -7.05, "lowest_empty": -5.56}, "HSE06-D3(BJ)": {"highest_filled": -7.39, "lowest_empty": -5.48}}, "dipole_e_Å": -1.42}, {"state": "the arriving gas", "is": "a molecule of F₂", "lengths_Å": {"F83–F84": 1.4}, "bonded_neighbours_Å": {"F83": "F84 1.40", "F84": "F83 1.40"}, "hirshfeld_charges_e": {"F83": 0.0, "F84": 0.0}, "homo_lumo_gap_eV": {"r²SCAN+rVV10": 4.66, "HSE06-D3(BJ)": 7.13}}, {"state": "the adsorbed complex", "is": "a minimum off the path, the lowest that was found with the gas whole, which may lie at another site", "energy_eV": -0.25, "lengths_Å": {"F83–F84": 1.41, "F84–F80": 2.38, "F83–Ge54": 3.03}, "bonded_neighbours_Å": {"Ge54": "F81 1.73, F78 1.78, Si43 2.39, Ge46 2.44", "F80": "Ge56 1.76", "F83": "F84 1.41", "F84": "F83 1.41"}, "hirshfeld_charges_e": {"Ge54": 0.34, "F80": -0.22, "F83": 0.02, "F84": 0.02}, "gap_eV": {"r²SCAN+rVV10": 1.11, "HSE06-D3(BJ)": 1.91}, "dipole_e_Å": -1.41}, {"state": "the path's start", "is": "no minimum, but the point from which DFT's free relaxation began, as the potential's search placed it", "energy_eV": -0.11, "lengths_Å": {"F83–F84": 1.4, "Ge54–F83": 4.01}}, {"state": "the path's end", "is": "a minimum", "energy_eV": -5.56, "lengths_Å": {"F83–F84": 5.11, "Ge54–F83": 4.69}, "bonded_neighbours_Å": {"Ge54": "F84 1.72, F78 1.79, Si43 2.40, Ge46 2.43", "F83": "Ge41 1.83, Ge56 2.21", "F84": "Ge54 1.72"}, "hirshfeld_charges_e": {"Ge54": 0.37, "F83": -0.18, "F84": -0.21}, "gap_eV": {"r²SCAN+rVV10": 1.59, "HSE06-D3(BJ)": 2.01}, "dipole_e_Å": -1.57, "other_bonds_since_the_reactants": "Ge41–F83, Ge54–F84, Ge56–F81 and Ge56–F83 formed, and Ge41–Ge56 and Ge54–F81 parted"}]}, "structures": {"about": "Positions in Å of the reacting groups and the atoms that hold them, with the vacuum along +z. The minima and saddles are r²SCAN+rVV10's. The slab is periodic in its plane, so two bonded atoms may be printed a cell apart.", "the path's start": "Ge41 4.21 4.11 13.99; Si43 4.16 9.79 13.84; Ge46 1.26 6.90 13.96; Ge54 2.94 8.20 15.16; Ge56 3.26 13.25 15.13; F78 4.20 6.96 15.36; F81 2.66 8.57 16.82; F83 3.29 5.65 18.23; F84 2.23 5.13 18.99", "the path's end": "Ge41 4.34 4.35 13.84; Si43 4.23 9.76 13.86; Ge46 1.28 6.96 13.95; Ge54 2.96 8.20 15.18; Ge56 3.07 12.47 15.65; F78 4.19 6.92 15.30; F81 2.61 10.76 16.11; F83 3.35 3.53 15.14; F84 2.53 8.28 16.84"}, "notes_on_the_results": {"doubts": ["By the path's end, Ge41–Ge56 and Ge54–F81 parted too. The search didn't ask for that, and the energies include it."]}, "run_times": ["r²SCAN+rVV10 relaxation in VASP, with the learned potential PET-MAD choosing the steps, 2 runs (80 atoms): 588 to 667 s each on 16 vCPUs (AMD EPYC).", "r²SCAN+rVV10 single point in VASP, after a rough start in RPBE, 15 runs (80 to 84 atoms): 288 to 542 s each on 32 vCPUs (AMD EPYC, Intel Xeon).", "search for the lowest product with the learned potential PET-MAD and D3(BJ), 2 runs (82 to 84 atoms): 222 to 332 s each on 16 vCPUs (AMD EPYC, Intel Xeon).", "r²SCAN+rVV10 relaxation of a molecule in VASP, with the learned potential PET-MAD choosing the steps (2 atoms): 123 s on 8 vCPUs (AMD EPYC).", "r²SCAN+rVV10 single point of a molecule in VASP, after a rough start in RPBE (2 atoms): 95 s on 8 vCPUs (AMD EPYC).", "r²SCAN+rVV10 relaxation in VASP, with the learned potential PET-MAD choosing the steps, 8 runs (82 to 84 atoms): 412 to 7,307 s each on 32 vCPUs (AMD EPYC, Intel Xeon).", "relaxations with the learned potential PET-MAD and D3(BJ) (82 atoms): 133 s on 8 vCPUs (AMD EPYC).", "search for the step's paths with the learned potential PET-MAD and D3(BJ), 2 runs (84 atoms): 490 to 3,973 s each on 16 vCPUs (AMD EPYC, Intel Xeon).", "starts for a second search with the learned potential PET-MAD and D3(BJ), 2 runs (84 atoms): 236 to 239 s each on 8 vCPUs (AMD EPYC, Intel Xeon).", "searches for saddles and their ends with a learned potential, and not DFT, 2 runs (84 atoms): 65 to 319 s each on one shared H100.", "rev-vdW-DF2 single point of a molecule in VASP, after a rough start in RPBE (2 atoms): 82 s on 8 vCPUs (AMD EPYC).", "RPBE single point of a molecule in VASP, after a rough start in RPBE (2 atoms): 48 s on 8 vCPUs (AMD EPYC).", "HSE06-D3(BJ) single point of a molecule in VASP, after a rough start in RPBE (2 atoms): 30 s on 8 vCPUs (AMD EPYC).", "rev-vdW-DF2 single point in VASP, after a rough start in RPBE, 8 runs (82 to 84 atoms): 226 to 2,151 s each on 16 vCPUs (AMD EPYC, Intel Xeon).", "RPBE single point in VASP, after a rough start in RPBE, 8 runs (82 to 84 atoms): 171 to 1,612 s each on 16 vCPUs (AMD EPYC, Intel Xeon).", "HSE06-D3(BJ) single point in VASP, after a rough start in RPBE, 8 runs (82 to 84 atoms): 1,139 to 5,350 s each on 32 vCPUs (AMD EPYC, Intel Xeon).", "r²SCAN+rVV10 force constants by finite differences in VASP, 8 runs (82 to 84 atoms): 3,263 to 13,431 s each on 32 vCPUs (AMD EPYC, Intel Xeon).", "r²SCAN+rVV10 force constants by finite differences in VASP (2 atoms): 323 s on 8 vCPUs (AMD EPYC).", "r²SCAN+rVV10 search for saddles and their ends in VASP, with the learned potential PET-MAD choosing the steps, 2 runs (84 atoms): 18,580 to 18,833 s each on 32 vCPUs (AMD EPYC, Intel Xeon).", "search for open lines to the bond with the learned potential PET-MAD and D3(BJ) (84 atoms): 410 s on 16 vCPUs (Intel Xeon).", "search for an intact product with the learned potential PET-MAD and D3(BJ) (84 atoms): 287 s on 16 vCPUs (Intel Xeon)."]}